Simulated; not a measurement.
{"formula": "CrRh2Pd", "space_group": "R-3m", "property": "orbital make-up of the electronic states", "method": {"name": "r²SCAN, with Löwdin's projections of the states", "program": "our DFT code", "known_error": "In our tests on 61 crystals, our DFT code and VASP agreed within 0.05 eV on a centre and 1 point on a share nine times in ten, but another choice of orbitals often changes a share by 10 to 60% of itself, and typically moves a centre by 0.1 eV, or by 0.3 for an early metal's d and 0.7 for a metal's p."}, "notes": ["Our DFT code projects the states on free atoms' orbitals, made orthogonal by Löwdin's method, and our own script averages over energy, so counts and shares are approximate.", "A shell's centre is the mean energy of the middle 80% of its filled states, over all its element's atoms, and its marks are the means around their 10% and 90% points. Its count includes its share of the bonds, so a formally empty shell has one too.", "Energies are from the Fermi level, and states are counted down to −12 eV, or −17 for Cr 3d. A shell may have gaps between its marks, so its centre is a mean and needn't be a level. Weight in a distant band can pull a mark far out, and the centre too.", "Densities of states are of both spins, and are converged to about 5%, except beside narrow peaks and in dips. Those at the Fermi level are averaged over about 0.1 eV, so beside a steep edge they take in its tail.", "The rest of the states lies in shells that aren't named, such as most elements' outer s, or in no orbital, as between the atoms. Most metals' empty p shells aren't projected on, so their neighbours' counts and shares take in part of that weight.", "The remaining notes are on the crystal's structure and ground state.", "r²SCAN puts the magnetic metals Cr, Fe and Co too low in energy beside many of their compounds, so one that has been made can seem unstable, most of all where that element is among its competing phases.", "A non-collinear magnetic order, of which none was calculated, may be lower.", "r²SCAN can give a metal moments that are too large, or that the real one lacks, and can choose the wrong order."], "caution": "The crystal's structure or ground state is in some doubt; see the notes after the results.", "values": {"filled_shells": {"Cr 3d": {"electrons_per_atom": 4.9, "centre_eV": -2.26, "lower_mark_eV": -4.5, "upper_mark_eV": -0.6}, "Rh 4d": {"electrons_per_atom": 8.2, "centre_eV": -2.83, "lower_mark_eV": -5.0, "upper_mark_eV": -0.7}, "Pd 4d": {"electrons_per_atom": 9.3, "centre_eV": -2.76, "lower_mark_eV": -4.9, "upper_mark_eV": -0.7}}, "states_at_the_fermi_level_per_eV_per_atom": 0.87, "mean_states_per_eV_per_atom_in_ranges_from_the_fermi_level": {"−1.5 to 0 eV": 1.46, "−0.3 to 0 eV": 1.05, "0 to 0.3 eV": 0.76, "0 to 1.5 eV": 0.76}, "shares_at_the_fermi_level_percent": {"Rh 4d": 49, "Pd 4d": 27, "Cr 3d": 16, "the rest": 8}, "states_at_the_fermi_level_per_eV_per_atom_of_its_element": {"Cr 3d": 0.55, "Rh 4d": 0.86, "Pd 4d": 0.92}}, "structure": {"cell": {"a": 2.708, "c": 26.237}, "sites": [["Cr", "3a", 0, 0, 0], ["Rh", "6c", 0, 0, 0.2556], ["Pd", "3b", 0, 0, 0.5]], "relaxed_in": "r²SCAN", "starting_structure": "a calculated one from the Alexandria database"}, "ground_state": {"method": "r²SCAN", "program": "our DFT code", "energy_above_hull_meV_per_atom": 80, "magnetic_order": "antiferromagnetic"}, "notes_on_the_results": {"notes": ["Within 1.5 eV of the Fermi level the density of states, per eV and atom and averaged over about 0.1 eV, is highest (1.82) at the lower end of that range. Within 1.5 eV of the Fermi level it is lowest (0.67) at +1.45 eV.", "The remaining notes are on the crystal's structure and ground state.", "In its magnetic order, a distortion strains the crystal by up to 1.1% and shifts atoms by up to 0.02 Å, which is averaged out in the structure that is given."]}, "run_times": {"this_property": ["Our DFT code, r²SCAN single point with density of states (8 atoms, 1,352 k-points, 8,064-point k-mesh for the density of states, spin-polarised): 3.8 min on 16 vCPUs (Intel Xeon)."]}}